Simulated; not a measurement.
{"formula": "Ba2MnO3F", "space_group": "P4/nmm", "property": "phonon spectrum", "method": {"name": "harmonic phonons by finite displacements in r²SCAN+U", "program": "The DFT code for the forces and phonopy 4.13 for the interpolation, with our own scripts for the force constants and sums", "known_error": "In our tests on crystals that r²SCAN makes magnetic metals, the highest optical frequency at Γ, without any longitudinal shift, was typically 4% from the measured one and at worst 19% (12 crystals), but it gave a stable ferromagnet (hcp Co) a large imaginary mode in two programs."}, "notes": ["The force constants are from frozen waves at 6 distinct wavevectors, on a superlattice that is at least 7 Å across. The softest waves were calculated again with more k-points.", "The electrons are smeared by 0.15 eV, which weakens any anomaly that comes from the Fermi surface.", "On a superlattice under 10 Å across the displacements may be off by 5% or more, since it has few of the long waves on which they rest.", "The sums over the modes are given whether or not the crystal survives to each temperature, and leave out anharmonicity, thermal expansion, the electrons' part and the spins' part.", "The k-points can move a metal's low modes far: in our tests a denser mesh raised one by half in one metal, and made a large imaginary one real in another.", "An instability that the Fermi surface causes between the calculated wavevectors could be missed, as could a weak one to a uniform strain.", "The Debye temperature is that of a Debye spectrum with the same mean frequency, and can lie far from the usual one, which rests on the sound waves.", "The dispersion's lines are in the reciprocal axes of the conventional cell, and run from Γ up to the wave that doubles the primitive cell. A point with * is interpolated, which is least sure for the lowest branches, and can make a real mode imaginary. On a superlattice under 10 Å across, a low mode with * can be off by half or more, as one was in our test of HfVGe.", "The remaining notes are on the crystal's structure and ground state.", "r²SCAN+U can choose the wrong magnetic order, or give one to a crystal that really has none."], "caution": "Some of these results are doubtful; see the notes after them.", "values": {"has_imaginary_modes": false, "highest_frequency_cm-1": 502, "optical_frequencies_at_gamma_cm-1": [44, 44, 78, 78, 93, 93, 96, 111, 143, 143, 147, 158, 158, 165, 165, 167, 167, 179, 188, 205, 225, 232, 232, 238, 238, 258, 259, 306, 328, 328, 328, 328, 407, 413, 468, 468, 468, 468, 502], "frequencies_at_zone_boundary_cm-1": {"Z": [24, 24, 32, 32, 50, 61, 85, 85, 90, 90, 133, 137, 143, 143, 158, 158, 164, 164, 168, 168, 179, 187, 199, 227, 232, 232, 238, 238, 258, 258, 301, 329, 329, 329, 329, 381, 438, 469, 469, 469, 469, 497], "X": [85, 85, 90, 90, 91, 91, 101, 101, 105, 105, 135, 135, 156, 156, 158, 158, 181, 181, 194, 194, 206, 206, 255, 255, 277, 277, 286, 286, 308, 308, 334, 334, 342, 342, 394, 394, 407, 407, 439, 439, 442, 442], "R": [85, 85, 91, 91, 92, 92, 97, 97, 108, 108, 134, 134, 156, 156, 158, 158, 182, 182, 196, 196, 206, 206, 253, 253, 277, 277, 286, 286, 310, 310, 334, 334, 342, 342, 394, 394, 407, 407, 439, 439, 442, 442], "M": [99, 99, 103, 103, 118, 118, 118, 118, 119, 119, 133, 133, 140, 140, 182, 182, 182, 182, 197, 197, 202, 202, 213, 213, 232, 232, 237, 237, 290, 290, 293, 293, 341, 341, 342, 342, 342, 342, 457, 457, 484, 484], "A": [100, 100, 104, 104, 114, 114, 118, 118, 123, 123, 133, 133, 140, 140, 182, 182, 183, 183, 197, 197, 202, 202, 213, 213, 232, 232, 236, 236, 290, 290, 293, 293, 341, 341, 342, 342, 342, 342, 457, 457, 484, 484]}, "dispersion_cm-1": {"(ζ, 0, 0)": {"ζ = 0": [0, 0, 0, 44, 44, 78, 78, 93, 93, 96, 111, 143, 143, 147, 158, 158, 165, 165, 167, 167, 179, 188, 205, 225, 232, 232, 238, 238, 258, 259, 306, 328, 328, 328, 328, 407, 413, 468, 468, 468, 468, 502], "ζ = 1/4*": [45, 65, 65, 71, 75, 83, 93, 98, 99, 122, 124, 127, 148, 154, 159, 161, 181, 184, 185, 188, 197, 208, 215, 218, 249, 250, 255, 259, 279, 306, 333, 334, 334, 362, 379, 386, 388, 445, 446, 455, 455, 463], "ζ = 1/2": [85, 85, 90, 90, 91, 91, 101, 101, 105, 105, 135, 135, 156, 156, 158, 158, 181, 181, 194, 194, 206, 206, 255, 255, 277, 277, 286, 286, 308, 308, 334, 334, 342, 342, 394, 394, 407, 407, 439, 439, 442, 442]}, "(ζ, ζ, 0)": {"ζ = 0": [0, 0, 0, 44, 44, 78, 78, 93, 93, 96, 111, 143, 143, 147, 158, 158, 165, 165, 167, 167, 179, 188, 205, 225, 232, 232, 238, 238, 258, 259, 306, 328, 328, 328, 328, 407, 413, 468, 468, 468, 468, 502], "ζ = 1/4*": [68, 72, 78, 86, 90, 92, 104, 105, 112, 119, 120, 127, 147, 154, 163, 174, 181, 188, 203, 205, 205, 213, 226, 229, 230, 243, 276, 291, 297, 299, 332, 333, 333, 345, 362, 379, 380, 404, 410, 436, 477, 478], "ζ = 1/2": [99, 99, 103, 103, 118, 118, 118, 118, 119, 119, 133, 133, 140, 140, 182, 182, 182, 182, 197, 197, 202, 202, 213, 213, 232, 232, 237, 237, 290, 290, 293, 293, 341, 341, 342, 342, 342, 342, 457, 457, 484, 484]}, "(0, 0, ζ)": {"ζ = 0": [0, 0, 0, 44, 44, 78, 78, 93, 93, 96, 111, 143, 143, 147, 158, 158, 165, 165, 167, 167, 179, 188, 205, 225, 232, 232, 238, 238, 258, 259, 306, 328, 328, 328, 328, 407, 413, 468, 468, 468, 468, 502], "ζ = 1/4*": [14, 14, 27, 39, 39, 80, 81, 81, 92, 92, 122, 143, 143, 144, 158, 158, 165, 165, 168, 168, 179, 188, 202, 226, 232, 232, 238, 238, 258, 259, 304, 328, 328, 328, 328, 390, 430, 468, 468, 468, 468, 500], "ζ = 1/2": [24, 24, 32, 32, 50, 61, 85, 85, 90, 90, 133, 137, 143, 143, 158, 158, 164, 164, 168, 168, 179, 187, 199, 227, 232, 232, 238, 238, 258, 258, 301, 329, 329, 329, 329, 381, 438, 469, 469, 469, 469, 497]}}, "density_of_states": {"bin_width_cm-1": 40, "percent_of_modes": [1, 4, 18, 12, 13, 10, 8, 7, 11, 5, 4, 7, 1]}, "mean_frequency_cm-1": 232, "mean_frequency_by_element_cm-1": {"Ba": 110, "Mn": 262, "O": 322, "F": 174}, "debye_temperature_of_the_mean_frequency_K": 445, "widest_gap_cm-1": 0, "zero_point_energy_meV_per_atom": 43.1, "vibrational_free_energy_meV_per_atom": {"50 K": 43, "100 K": 40, "200 K": 26, "298 K": 2, "600 K": -112, "1000 K": -322}, "vibrational_entropy_J_per_K_mol_atoms": {"50 K": 2.3, "100 K": 8.1, "200 K": 19.1, "298 K": 27.5, "600 K": 43.8, "1000 K": 56.3}, "isochoric_heat_capacity_J_per_K_mol_atoms": {"50 K": 5.0, "100 K": 12.1, "200 K": 19.4, "298 K": 22.1, "600 K": 24.2, "1000 K": 24.7}, "isochoric_specific_heat_at_298_K_J_per_g_K": 0.39, "mean_on_site_force_constant_N_per_m": {"Ba": 113, "Mn": 250, "O": 107, "F": 36}, "rms_displacement_along_one_axis_at_298_K_Å": {"Ba": 0.083, "Mn": 0.072, "O": 0.094, "F": 0.13}, "rms_displacement_along_one_axis_at_0_K_Å": {"Ba": 0.036, "Mn": 0.038, "O": 0.061, "F": 0.074}, "rms_displacement_by_axis_at_298_K_Å": {"Ba": {"c": 0.087, "perpendicular to c": 0.081}, "Mn": {"c": 0.083, "perpendicular to c": 0.066}, "O": {"c": 0.105, "perpendicular to c": 0.089}, "F": {"c": 0.131, "perpendicular to c": 0.13}}}, "structure": {"origin_choice": 2, "cell": {"a": 3.929, "c": 14.29}, "sites": [["Ba", "2c", 0.25, 0.25, 0.1013], ["Ba", "2c", 0.25, 0.25, 0.3777], ["Mn", "2c", 0.25, 0.25, 0.77], ["O", "2c", 0.25, 0.25, 0.9109], ["O", "4f", 0.75, 0.25, 0.2507], ["F", "2c", 0.25, 0.25, 0.5705]], "relaxed_in": "r²SCAN+U (U = 1.7 eV on Mn)", "starting_structure": "a calculated one from the Open Quantum Materials Database"}, "ground_state": {"method": "r²SCAN+U", "program": "dft", "energy_above_hull_meV_per_atom": 22, "magnetic_order": "ferromagnetic", "kind_of_order_is_decided_in_this_method": false}, "notes_on_the_results": {"notes": ["The zone's boundary is listed only where a wave doubles the cell. The softest mode there has 71% of its kinetic energy on Ba, 15% on Mn and 13% on O, and moves the atoms mostly perpendicular to c.", "The spectrum has no gap wider than 6 cm⁻¹.", "It's calculated as a metal, without LO–TO splitting, so if the real crystal has a gap, the top of each band of modes may be too low.", "The forces are those of its calculated ferromagnetic order at 0 K.", "The remaining notes are on the crystal's structure and ground state.", "The magnetic order is undecided, since the lowest states are too close to rank with confidence.", "The Mn ions lie on a symmetry axis and, by a rough count from the net moment, may have their d level partly filled, and no run started from a Jahn–Teller distortion that alternates from ion to ion. So r²SCAN+U could have missed a gap that needs such a distortion, or an order of the orbitals or charges.", "The crystal comes out as a metal with its U, which suits insulators: a U favours moments, and an order of charges or orbitals that would open a gap can be missed."]}, "run_times": {"this_property": ["r²SCAN+U single point (14 atoms, 256 k-points, spin-polarised): 39 s on 4 vCPUs (AMD EPYC).", "r²SCAN+U single point, 47 runs (spin-polarised): from 25 s (14 atoms, 576 k-points) to 3.7 min (28 atoms, 288 k-points) on 16 vCPUs (AMD EPYC), summing to 66 min.", "phonopy, phonon spectrum and thermal properties from given force constants (14 atoms): 1 s on 4 vCPUs (Intel Xeon).", "phonopy, phonon density of states from given force constants (14 atoms): 1 s on 4 vCPUs (Intel Xeon).", "phonopy, phonon dispersion from given force constants (14 atoms): 1 s on 4 vCPUs (Intel Xeon).", "Together these used 18 vCPU-hours."]}}